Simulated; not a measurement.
{"fragment": "cyclo[CH2CH2CHCHCH]", "formula": "C5H7", "face": "Al₃Ti(110)", "about": "Part of a network of reactions for the thermal atomic layer deposition of Al3Ti on itself. The slab was cut from the crystal at rev-vdW-DF2's lattice (a = 3.833, c = 8.610 Å), and is 8.1 Å thick, with its lowest 57% of atoms held and Al outermost. In rev-vdW-DF2 it had the lowest surface energy of 23 endings of 9 low-index faces that aren't polar, each in its smallest cell, at chemical potentials midway between those of the film's equilibria with its two neighbouring solids. In rev-vdW-DF2's tests of this slab with Cl, CO and an adatom, a finer k-mesh than the energies' moved an energy of adsorption by up to 0.03 eV (1.9%), a wider cell (where the site was the same) by 0.007 eV (0.5%), and more held layers by 0.07 eV (4.5%), where the percentages are of those energies' mean size.", "method": "Plane-wave PAW DFT. rev-vdW-DF2 made the structures and vibrations, from starts that learned potentials proposed, and r²SCAN+rVV10, optB88-vdW and RPBE are single points on those structures. optB88-vdW is close kin to rev-vdW-DF2, so their agreement shows little, and RPBE has no dispersion, so it binds large fragments too weakly. A star marks what is adsorbed. Each fragment is alone in its cell on a clean face, where a film that grows is crowded and rough. Energies are electronic, with no zero-point energy unless they say so. The slab is Al66Ti18, with its lowest 48 atoms held, in a cell of 1.40 nm² by 25 Å, with a dipole correction. Its k-mesh is 2×2 shifted for structures and 3×3 shifted for energies, which are extrapolated from a Gaussian smearing of 0.2 eV. Each energy had a search for lower electronic states. rev-vdW-DF2's also tested for a magnet, and the other methods have spin only where it found one. Free molecules and solids were relaxed in rev-vdW-DF2 too, in cells and meshes of their own, and each method has one cutoff for them and the slab. Atoms count as bonded within 1.22 times the sum of their covalent radii plus 0.1 Å, and hollows of different stacking aren't told apart. Wavenumbers are with the slab held still, so by the reduced mass the stretch of a bond to one of its atoms is too low, by up to about half where that atom is much the lighter.", "search": "The learned potential PET-MAD relaxed 112 starts, which were made by docking it at random sites. It then tried 96 changes to the lowest. Another learned potential relaxed 144 more starts. DFT relaxed 6 of the proposed structures. Its state came from none of those searches' starts, but from a second search or a saddle's descent.", "known_errors": ["Against 9 binding energies of H, O and small molecules on Ru, Rh and Ir, derived from measurements, the mean absolute error was 0.33 eV (29% of the mean size) in rev-vdW-DF2, 0.49 (43%) in r²SCAN+rVV10, 0.33 (29%) in optB88-vdW and 0.29 (25%) in RPBE. In rev-vdW-DF2, all of them were too strong. RPBE's error is mostly that of NH₃ and two alkanes, which it binds too weakly or not at all. In rev-vdW-DF2, 7 differences between them of over 0.2 eV (0.61 on average) were 25% off, and 100% had the right sign. So rev-vdW-DF2 missed our pass mark (0.2 eV and 25%, with differences under 50% off and 85% right in sign). Trends between faces are barely tested. No measured case had a halogen, a precursor or a large ligand, or was on Mo or a compound.", "A random 75 early fragments were searched again, about three times as hard and from another seed. In rev-vdW-DF2 that found a state over 0.1 eV lower (3% of a mean formation energy) in 6 of them, by at most 0.8 eV. The larger ones among them had had about 50 to 65 starts on PET-MAD, where later ones have 112."], "first_starts_that_became_something_else_on_PET-MAD": {"[CH]1[CH]2[CH2][CH2][CH]12*": 1}, "formation_energy_eV": {"reaction": "5 CH4(g) → cyclo[CH2CH2CHCHCH]* + 6.5 H2(g)", "rev-vdW-DF2": 4.65, "r²SCAN+rVV10": 5.32, "optB88-vdW": 4.59, "RPBE": 6.01, "range": "1.42 eV, 28% of their mean size (0.73 eV without RPBE)", "signs": "agree"}, "in_rev-vdW-DF2": {"bonded": "C to 1 Al (×2)", "bonds_to_the_slab_Å": {"C3–Al(s)": [2.2], "C11–Al(s)": [2.2]}, "own_bonds_Å": {"C1–C3": 1.42, "C3–C5": 1.54, "C5–C8": 1.56, "C1–C11": 1.42, "C8–C11": 1.54}, "bader_charge_e": -0.81, "bader_charges_e": {"C1": -0.09, "C3": -0.43, "C5": 0.04, "C8": 0.04, "C11": -0.43}, "work_function_eV": {"clean": 4.3, "with_it": 4.03}, "largest_move_of_a_slab_atom_Å": 0.17, "wavenumbers_cm-1": "65 70 83 156 176 212 242 483 653 729 742 787 826 876 880 930 990 991 1048 1049 1136 1206 1217 1250 1259 1353 1402 1434 1440 2910 2913 2937 2956 3046 3050 3072", "poses_and_their_eV_above_it_on_the_structures_mesh": [["C to 1 Al (×2)", 0.0], ["C to 1 Al (×2)", 0.07], ["C to 1 Al", 0.28]], "structure_Å": "C1 0.00 0.00 2.34; H2 0.01 -1.09 2.23; C3 1.17 0.80 2.35; H4 2.12 0.35 2.66; C5 0.76 2.19 2.84; H6 1.16 2.37 3.85; H7 1.15 3.01 2.20; C8 -0.80 2.18 2.84; H9 -1.20 2.34 3.86; H10 -1.21 2.99 2.21; C11 -1.18 0.78 2.34; H12 -2.12 0.32 2.66; Al(s) 1.40 0.77 0.16; Al(s) -1.40 0.77 0.16"}, "run_times": ["a search for a fragment's poses with the learned potential PET-MAD (96 atoms): 540 s on 16 vCPUs (AMD EPYC).", "relaxations with a learned potential, and not DFT (96 atoms): 18 s on one shared H100.", "rev-vdW-DF2 relaxation of a slab, 7 runs (84 to 96 atoms): 22 to 427 s each on 16 vCPUs (AMD EPYC, Intel Xeon).", "rev-vdW-DF2 single point on a slab, with a search for lower electronic states, 3 runs (84 to 96 atoms): 16 to 380 s each on 16 vCPUs (AMD EPYC, Intel Xeon).", "r²SCAN+rVV10 single point on a slab, with a search for lower electronic states, 2 runs (84 to 96 atoms): 87 to 538 s each on 16 vCPUs (AMD EPYC, Intel Xeon).", "optB88-vdW single point on a slab, with a search for lower electronic states, 2 runs (84 to 96 atoms): 23 to 87 s each on 16 vCPUs (AMD EPYC, Intel Xeon).", "RPBE single point on a slab, with a search for lower electronic states, 2 runs (84 to 96 atoms): 21 to 33 s each on 16 vCPUs (AMD EPYC).", "rev-vdW-DF2 force constants of an adsorbate by finite differences in the DFT code, 2 runs (96 atoms): 412 to 1,343 s each on 16 vCPUs (AMD EPYC, Intel Xeon)."]}